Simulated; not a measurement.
{"formula": "TlScS2", "space_group": "P6_3/mmc", "property": "Seebeck coefficient against doping and temperature", "of": {"carriers": "electrons"}, "method": {"name": "Boltzmann equation at a constant relaxation time, on r²SCAN's bands with spin–orbit coupling", "program": "The DFT code and BoltzTraP2 26.3.1", "known_error": "In our tests on 18 doped crystals with gaps under 1 eV in r²SCAN, it missed 76 measured coefficients by 24 μV/K in the median, and nine in ten by under 100. Our checks add no k-points between the lines that a note describes, so a value can occasionally be off by several times what they show, above all where many bands cross near an edge, as in a supercell."}, "notes": ["Each mass is that of one parabolic band with as many electrons and the same conductivity or Seebeck coefficient. Those are of the electrons alone, and count the undoped crystal's own among them.", "The values without an axis are for grains of all orientations side by side.", "While one sign of carrier conducts, the coefficient depends on how the relaxation time changes with energy, and not on its length. The second set of values has scattering in proportion to the density of states, which in doped crystals missed measurements by more, nearly always falling short, and sometimes had the wrong sign.", "Doping only moves the Fermi level in the static crystal's bands, which is crude at 10²¹ per cm³. Phonon drag and polarons are left out, and whether the crystal can be so doped or so heated isn't calculated.", "The remaining notes are on the crystal's structure and ground state.", "With spin–orbit coupling a gap in r²SCAN is usually too narrow, so it needn't be nearer the real one than the gap without."], "caution": "Some of these results are doubtful; see the notes after them.", "values": {"net_doping_per_cm3": [1e+18, 1e+19, 1e+20, 1e+21], "seebeck_coefficient_microvolt_per_K": {"300 K": [-602, -408, -238, -109], "600 K": [-734, -536, -341, -158], "900 K": [-401, -576, -384, -190]}, "seebeck_coefficient_with_scattering_by_density_of_states_microvolt_per_K": {"300 K": [-484, -288, -112, -89], "600 K": [-640, -446, -260, -140], "900 K": [409, -467, -337, -172]}, "seebeck_coefficient_by_axis_microvolt_per_K": {"a": {"300 K": [-615, -420, -249, -114], "600 K": [-742, -544, -348, -163], "900 K": [-611, -584, -389, -194]}, "c": {"300 K": [-549, -353, -180, -63], "600 K": [-670, -474, -281, -110], "900 K": [320, -484, -329, -142]}}, "conductivity_over_relaxation_time_1e18_per_ohm_m_s": {"300 K": [0.024, 0.24, 2.2, 17], "600 K": [0.018, 0.18, 1.8, 16], "900 K": [0.025, 0.17, 1.7, 16]}, "conductivity_over_relaxation_time_by_axis_1e18_per_ohm_m_s": {"a": {"300 K": [0.029, 0.29, 2.7, 23], "600 K": [0.024, 0.24, 2.4, 23], "900 K": [0.029, 0.23, 2.3, 23]}, "c": {"300 K": [0.013, 0.13, 1.0, 4.7], "600 K": [0.0062, 0.062, 0.58, 3.9], "900 K": [0.017, 0.045, 0.42, 3.4]}}, "undoped_seebeck_coefficient_microvolt_per_K": {"600 K": 491, "900 K": 329}, "undoped_seebeck_coefficient_with_scattering_by_density_of_states_microvolt_per_K": {"600 K": 823, "900 K": 556}, "undoped_seebeck_coefficient_by_axis_microvolt_per_K": {"a": {"600 K": 64, "900 K": 28}, "c": {"600 K": 828, "900 K": 584}}, "undoped_conductivity_over_relaxation_time_1e18_per_ohm_m_s": {"600 K": 0.0006, "900 K": 0.026}, "undoped_conductivity_over_relaxation_time_by_axis_1e18_per_ohm_m_s": {"a": {"600 K": 0.00039, "900 K": 0.018}, "c": {"600 K": 0.001, "900 K": 0.042}}, "undoped_carriers_of_each_sign_per_cm3": {"600 K": 6700000000000000.0, "900 K": 3.1e+17}, "fermi_level_above_the_conduction_band_bottom_eV": {"300 K": [-0.11, -0.04, 0.02, 0.11], "600 K": [-0.29, -0.17, -0.05, 0.1], "900 K": [-0.49, -0.32, -0.14, 0.07]}, "conductivity_mass_in_electron_masses": {"300 K": [1.2, 1.2, 1.3, 1.7], "600 K": [1.5, 1.6, 1.6, 1.7], "900 K": [1.7, 1.7, 1.7, 1.7]}, "seebeck_mass_in_electron_masses": {"300 K": [2.3, 2.4, 2.8, 4.0], "600 K": [3.2, 3.2, 3.3, 3.3], "900 K": [3.1, 3.1, 3.1, 2.9]}, "highest_power_factor_over_relaxation_time_1e10_W_per_m_K2_s": {"300 K": 21, "600 K": 41, "900 K": 59}, "doping_at_that_power_factor_per_cm3": {"300 K": 7e+20, "600 K": 9e+20, "900 K": 1e+21}, "seebeck_coefficient_at_that_power_factor_microvolt_per_K": {"300 K": -132, "600 K": -165, "900 K": -190}, "gap_of_these_bands_eV": 0.98}, "structure": {"cell": {"a": 3.785, "c": 14.961}, "sites": [["Tl", "2c", "1/3", "2/3", 0.25], ["Sc", "2a", 0, 0, 0], ["S", "4f", "1/3", "2/3", 0.5945]], "relaxed_in": "r²SCAN", "starting_structure": "a calculated one from the Materials Project"}, "ground_state": {"method": "r²SCAN", "program": "dft", "energy_above_hull_meV_per_atom": 0, "magnetic_order": "none"}, "notes_on_the_results": {"notes": ["The undoped crystal's own electrons and holes change the coefficient by 10 μV/K or more up to 10¹⁸ per cm³ at 900 K, and the second set's often at heavier doping and lower temperature too. Those values hang on the gap, and on giving electrons and holes the same relaxation time. r²SCAN usually makes a gap too narrow. HSE06 gives these bands a gap of 1.27 eV.", "The bands have a gap of 0.98 eV, against a gap of 1.20 eV without spin–orbit coupling.", "The sums count the calculated bands' states within 1.2 eV of the band edges, with BoltzTraP2's limit on the Fermi function's argument (fd._FD_XMAX) set to 60. For the second set, our script finds the mean squared velocity at each energy in bins of 0.005 meV, on up to eight randomly shifted k-meshes.", "BoltzTraP2 interpolated the bands from 221 k-points that symmetry leaves distinct, and misses further points near the edges by about 1 meV. The crystal's lattice planes lie up to 15.0 Å apart, so each k-point near a band edge was put on a line of 12 across the zone, at right angles to those planes. As a check, the sums were repeated with lines of half as many, and with a Fourier series that is smoother from one line to the next, each time with other random shifts. That changes the given tables of Seebeck coefficients and conductivities by 4% or less, with a coefficient's size taken as at least 86 μV/K and at most 500.", "The undoped values hang on the gap, and the coefficient above all on the assumption that electrons and holes have the same relaxation time. At 600 K they hold only for a perfect crystal, since a real one's defects can outnumber so few carriers. At 300 K so few carriers cross the gap that they aren't given.", "The highest power factor is sought among the dopings of 10¹⁷ to 10²¹ per cm³ that give the coefficient the carriers' own sign, and leave the Fermi level within 0.5 eV of the gap. At 900 K it is still rising at one of those limits.", "The remaining notes are on the crystal's structure and ground state.", "Without spin–orbit coupling, a narrow gap in r²SCAN of a compound of Sb, Te, Hg or Tl can be too wide as well as too narrow."]}, "run_times": {"this_property": ["r²SCAN+SOC single point with band energies, 2 runs (8 atoms, 72 k-points): 9 s (bands at 28 k-points) and 12 s (bands at 102 k-points) on 16 vCPUs (AMD EPYC).", "r²SCAN+SOC single point with band energies (8 atoms, 72 k-points, bands at 13 k-points): 23 s on 4 vCPUs (Intel Xeon).", "r²SCAN+SOC single point with band energies (8 atoms, 72 k-points, bands at 124 k-points): 1.9 min on 4 vCPUs (Intel Xeon).", "BoltzTraP2, band interpolation and Boltzmann transport, 3 runs (8 atoms, 9 bands): from 12 s (221 irreducible k-points) to 17 s (146 irreducible k-points) on 4 vCPUs (AMD EPYC), summing to 43 s.", "Together these used 17 vCPU-minutes."]}}